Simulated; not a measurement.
{"formula": "BeAl2SiN4", "space_group": "I-42m", "property": "dielectric response", "method": {"name": "r²SCAN perturbation theory, at 0 K", "program": "dft", "known_error": "In our tests against measurements, in r²SCAN, electronic permittivities of main-group and closed-shell compounds were typically 4% too high (65 crystals), and static ones under 20 were 4% off (85, mostly measured at room temperature)."}, "notes": ["The indices and the reflectance, at normal incidence, hold well below the gap and above the vibrations, and the polarisability is by Clausius and Mossotti's relation. A single permittivity is a mean over directions, and the single index and the reflectance follow from the mean electronic permittivity. The principal indices are listed lowest first, and the birefringence is their spread.", "Tensors have x along a and y in the plane of a and b, and a Born tensor is that of the atom at its site's listed position, with a row for each direction of the field.", "The listed frequencies are harmonic, at Γ and transverse, with each degenerate set given once. Stability away from Γ wasn't calculated.", "The static permittivity is for a cell that keeps its shape, so it leaves out any part from a piezoelectric strain.", "The remaining notes are on the crystal's structure and ground state.", "The gap in r²SCAN is typically 20 to 30% too narrow, by our tests."], "values": {"static_permittivity": 8.59, "electronic_permittivity": 4.26, "ionic_permittivity": 4.32, "refractive_index": 2.07, "principal_refractive_indices": [2.065, 2.065, 2.066], "birefringence": 0.001, "reflectance_below_the_gap": 0.121, "electronic_polarisability_Å3_per_formula_unit": 9.36, "static_permittivity_tensor": [[8.82, 0, 0], [0, 8.82, 0], [0, 0, 8.12]], "electronic_permittivity_tensor": [[4.26, 0, 0], [0, 4.26, 0], [0, 0, 4.27]], "born_charges_e": [{"site": "Be", "mean": 1.78, "tensor": [[1.9, 0, 0], [0, 1.9, 0], [0, 0, 1.54]]}, {"site": "Al", "mean": 2.58, "tensor": [[2.52, 0.11, 0], [-0.11, 2.52, 0], [0, 0, 2.7]]}, {"site": "Si", "mean": 3.06, "tensor": [[3.05, 0, 0], [0, 3.05, 0], [0, 0, 3.07]]}, {"site": "N", "mean": -2.5, "tensor": [[-2.5, -0.19, 0.17], [-0.19, -2.5, 0.17], [0.16, 0.16, -2.5]]}], "infrared_active_frequencies_cm-1": [394, 459, 498, 540, 620, 639, 672, 727, 794, 818], "permittivity_that_each_adds": [0.17, 0.25, 0.0, 0.79, 0.7, 0.05, 0.09, 1.37, 0.41, 0.5], "other_optical_frequencies_cm-1": [385, 630, 708, 806, 821], "highest_polar_longitudinal_frequency_cm-1": 1013}, "structure": {"cell": {"a": 4.22, "c": 8.446}, "sites": [["Be", "2a", 0, 0, 0], ["Al", "4d", 0, 0.5, 0.25], ["Si", "2b", 0, 0, 0.5], ["N", "8i", 0.2435, 0.2435, 0.3831]], "relaxed_in": "r²SCAN", "starting_structure": "a calculated one from the Alexandria database"}, "ground_state": {"method": "r²SCAN", "program": "dft", "energy_above_hull_meV_per_atom": 50, "magnetic_order": "none"}, "notes_on_the_results": {"notes": ["Of the 4.32 that the ions add to the mean permittivity, 1.37 comes from the vibration at 727 cm⁻¹ (kinetic energy 73% N and 22% Al), 0.79 from that at 540 cm⁻¹ (69% Be, 19% N and 11% Al) and 0.70 from that at 620 cm⁻¹ (76% N, 11% Be and 11% Al). The lowest vibration that adds 0.1 or more is at 394 cm⁻¹ (40% Al, 27% N and 26% Si), and adds 0.17. The polar vibrations' mean frequency, weighted by what each adds and taken over inverse squares, is 624 cm⁻¹.", "The lowest optical vibration's kinetic energy is 89% Al and 11% N, and the highest one's 100% N."]}, "run_times": {"this_property": ["r²SCAN DFPT Γ-point phonons, permittivity and Born charges with their ground state (8 atoms, 128 k-points, further k-points of its own for the field's response): 20 s on 4 vCPUs (Intel Xeon Platinum 8124M)."]}}